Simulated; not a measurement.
{"material": "amorphous Ge₄₄Sb₂₁S₂₃Se₁₂", "nominal_atomic_percent": {"Ge": 44.0, "S": 23.0, "Sb": 21.0, "Se": 12.0}, "how_its_cells_were_made": "A learned potential (a NEP) cooled 6 melts of about 100 atoms (starting temperature 1200 K) at 0.7 K/ps, under 0.3 GPa, and another, PET-MAD, annealed them. VASP, in r²SCAN+rVV10 without spin, then relaxed each glass's atoms and volume at 0 K. The melts were cooled under a load, which was chosen to bring six trial glasses near their measured densities. So fast a quench leaves more disorder than a real glass has, and the composition may really crystallise or unmix.", "cells": 6, "density": {"method": "The volume that VASP's r²SCAN+rVV10 gave after the learned potential's quench.", "known_error": "It was about 4% under the measured density in 32 chalcogenide glasses and films.", "g_per_cm3": 4.74}, "thermal_conductivity": {"method": "Calculated by the harmonic theory of Allen and Feldman, in r²SCAN+rVV10 without spin, by our plane-wave PAW DFT code. That relaxed each cell's atoms again at its volume, to 0.003 eV/Å, and found its force constants by perturbation theory, at 300 eV and Γ. They were interpolated to 4×4×4 wavevectors. The long-ranged forces of the Born charges are left out in every cell, and the levels there are smeared by 0.05 eV. A mode's diffusivity sums its couplings to the others by the heat flux, and we gave that sum's delta function a Gaussian's standard deviation of 0.45 to 0.49 meV, which is four spacings of the lower half of the modes. The modes have Bose–Einstein statistics, and the structure is frozen at every temperature. Anharmonicity, the long free paths of sound waves, any electrons' heat and a film's interfaces are left out.", "known_error": "It usually reads low, and it failed its check on changes. For about 35 chalcogenide glasses and films at room temperature, it gave a median of about 0.75 of the measured value, and 0.6 to 1.15 for eight in ten. Most bulk selenides read about 0.7, as did Ge₂Sb₂Te₅, the best-measured film, while one laboratory's films and two Te-rich glasses mostly read high. It followed the changes among bulk Ge–Ga–Se glasses, but among like tellurides it did worse than assuming none. Other temperatures are unchecked, and many such glasses soften or crystallise below 600 K.", "numerical_tests": "In tests on about ten chalcogenide cells, another k-point moved the value at 300 K by up to 4%, and the recommended 500 eV by about 1% at most. Leaving out the Born charges' forces lowered it by 2 to 6%. VASP's force constants, with our own sum, gave 7% more in one cell. Twice the atoms moved GeSe₂'s by −1 ± 3%.", "at_300_k_w_per_m_k": 0.204, "its_standard_error_over_the_cells": 0.004, "by_cell_at_300_k_w_per_m_k": {"1": 0.217, "2": 0.211, "3": 0.195, "4": 0.189, "5": 0.2, "6": 0.212}, "thermal_diffusivity_at_300_k_mm2_per_s": 0.137, "by_temperature_w_per_m_k": {"100 K": 0.18, "150 K": 0.194, "200 K": 0.199, "250 K": 0.202, "300 K": 0.204, "400 K": 0.206, "500 K": 0.207, "600 K": 0.207}, "notes_on_the_results": {"cautions": ["Cell 5: Its response to a field was very uneven, or off by over 10% by the program's estimate, so it was run again without the field."]}}, "minimum_thermal_conductivity": {"method": "Cahill and Pohl's formula, for comparison, with the speeds of sound from Voigt's averages of VASP's r²SCAN+rVV10 elastic constants. For those a learned potential proposed how the ions follow a strain.", "known_error": "It reads high. For about 35 chalcogenides, the value at 300 K was a median 1.3 times the measured one, and 1.1 to 2.1 for eight in ten. Such cells' Young's moduli average about 14% under the measured ones, so the speeds are probably a little low.", "longitudinal_and_transverse_speeds_km_per_s": [3.21, 1.82], "at_300_k_w_per_m_k": 0.42, "at_high_temperature_w_per_m_k": 0.43}, "thermodynamics": {"method": "Our harmonic sums over the same r²SCAN+rVV10 modes of our DFT code, at constant volume.", "known_error": "They weren't checked against measurements. They leave out anharmonicity, expansion, the glass transition and the configurational entropy.", "heat_capacity_j_per_g_k": {"100 K": 0.219, "150 K": 0.268, "200 K": 0.293, "250 K": 0.306, "300 K": 0.314, "400 K": 0.323, "500 K": 0.327, "600 K": 0.33}, "vibrational_entropy_at_300_k_j_per_k_and_mole_of_atoms": 37.5, "zero_point_energy_mev_per_atom": 30.0}, "vibrations": {"method": "Our sums over the same harmonic r²SCAN+rVV10 modes and Allen–Feldman diffusivities of our DFT code, with the cells pooled. A participation ratio is 1 where all atoms share a mode's energy equally.", "known_error": "They weren't checked against measurements. In four cells of various glasses, VASP's wavenumbers agreed within about 5 cm⁻¹ (root mean square). So small a cell describes the lowest band poorly, and overstates a localised mode's participation ratio.", "columns": ["per cent of the modes", "their mean diffusivity in mm²/s", "per cent of the conductivity at 300 K", "their mean participation ratio at Γ"], "by_wavenumber_per_cm": {"0 to 50": [10.1, 0.4, 31.5, 0.39], "50 to 100": [24.9, 0.222, 42.6, 0.46], "100 to 150": [17.5, 0.113, 15.0, 0.34], "150 to 200": [14.0, 0.058, 6.0, 0.22], "200 to 250": [12.8, 0.03, 2.7, 0.14], "250 to 300": [9.3, 0.018, 1.1, 0.09], "300 to 350": [7.1, 0.016, 0.7, 0.06], "350 to 400": [4.2, 0.011, 0.3, 0.05], "400 to 450": [0.1, 0.0, 0.0, 0.02]}}, "run_times": ["r²SCAN+rVV10 relaxation, perturbation theory and Allen–Feldman sums in our DFT code, 6 runs (97 to 103 atoms): 534 to 844 s each on 16 vCPUs (AMD EPYC).", "r²SCAN+rVV10 relaxation, perturbation theory with a field and Allen–Feldman sums in our DFT code (97 atoms): 906 s on 16 vCPUs (AMD EPYC)."]}